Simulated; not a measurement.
{"subject": "Diffusion of one Ti adatom on Ag(111) under 3% of biaxial tension", "series": ["Adatoms on Ag(111) under 3% of biaxial tension, in which the adatom changes", "Ti adatoms on Ag(111), under strain, in which the biaxial strain changes"], "substrate": "The cell has Ag₆₄ and one adatom, in 11.88 × 11.88 Å at 60°, and is 22.6 Å high. It was cut from the fcc crystal (a = 4.077 Å in r²SCAN+rVV10), with close-packed rows along x, and its lowest 32 atoms are held. The clean slab was relaxed in each semilocal method, also from one random shake, which found nothing lower by over 0.02 eV. No other reconstruction was tried, whatever the real face does.", "method": {"r²SCAN+rVV10": "Plane-wave PAW in the DFT code, with a cutoff of 450 eV (the middle of a smooth one), 3 × 3 k-points centred on Γ, Gaussian smearing of 0.15 eV extrapolated to zero, and a dipole correction. Spin is collinear, with a free moment. Each site and saddle is converged to 0.03 eV/Å on DFT's own forces, and each saddle's DFT curvature along its path is negative or nearly zero, unless a doubt says otherwise. Forces had an SCF tolerance of 1e-6 eV an atom, which is looser than the default. Each energy had the default, and the program's search for lower electronic states.", "PBEsol": "Converged in the same way at its own lattice constant (-0.6%), with a cutoff of 420 eV. Its points began at r²SCAN+rVV10's, and it had no search of its own for other sites or paths.", "RPBE": "Converged in the same way at its own lattice constant (+3.3%), with a cutoff of 420 eV. Its points began at r²SCAN+rVV10's, and it had no search of its own for other sites or paths.", "search": "The learned potential PET-MAD-S v1.6.0 and then PET-OMat-S v1.0.0, corrected to this case's 16 r²SCAN+rVV10 points, proposed the structures. From 6 unlike places it found 2 sites and traced 1 path between sites, and 5 exchanges with one surface atom, of which DFT followed the lowest if it came within about 0.6 eV of the hops. Every energy here is DFT's, but which sites a saddle joins, and the stability of each point in other directions, rest on that corrected potential. An exchange that DFT didn't follow can still end far below the adatom's lowest site.", "left_out": "The energies have no zero-point or thermal part, and no spin–orbit coupling. The cell is neutral, and the surface has no defects but those named."}, "known_errors": ["No measurement on a strained, capped, alloyed or partly covered metal was compared. Against 87 measured barriers on flat faces, mostly of metals, r²SCAN+rVV10's median error is 26% (0.08 eV), more often too high than too low, which misses our mark of 20%. Between cases that share an adatom or a substrate and differ by over 0.1 eV, it has the right order in 169 of 186 pairs, with a mean error of 47% of the mean difference. The measurements have errors too, and those of different laboratories sometimes differ severalfold. On the 67 that all three have, the median errors are 25% in r²SCAN+rVV10, 26% in PBEsol and 19% in RPBE.", "Against 26 measured adsorption energies of metal atoms, nearly all on metals, r²SCAN+rVV10's median error is 26% (0.53 eV; always guessing the measured median gives 15%), and it binds too strongly in 21. That misses our mark of 10%.", "A harder search from other starts, begun on another potential, was made for 24 random cases of this sort. It changed none of 31 barriers by over 0.03 eV, and 2 more had a value in only one of the searches. Rearranged structures are only met by chance, and it met one over 0.1 eV below the usual search's lowest in 1 of those cases. In one its lowest site was 1.6 eV (20%) higher.", "In 15 random cases on flat metals, two more layers with a finer k-mesh and more vacuum changed barriers by a mean of 0.01 eV (2% of their mean size) and at most 0.03 eV, and adsorption energies by a mean of 0.04 eV (1% or less of their mean size) and at most 0.14 eV. In 1 case the larger cell gave no barrier. In one more the two cells' lowest sites were unlike structures, 2.8 eV apart.", "In 11 random cases on flat metals, a wider cell changed barriers by a mean of 0.01 eV (3% of their mean size) and at most 0.07 eV, and adsorption energies by a mean of 0.04 eV (1% of their mean size) and at most 0.11 eV. In one more the two cells' lowest sites were unlike structures, 1.1 eV apart."], "meanings": "An adsorption energy is from the clean slab and the free atom, and is negative where the atom binds. A barrier for hopping is the highest saddle on the lowest route that was found from the adatom's lowest site to a copy of it, less that site's energy. A structure counts as rearranged, and not as a site, if an atom of the slab has left its place, or if the adatom lies over 2 Å below where it would touch the slab from above (by covalent radii).", "energies_eV": {"barrier for hopping, in the easiest direction": {"r²SCAN+rVV10": 0.027, "PBEsol": 0.028, "RPBE": 0.013}, "adsorption energy": {"r²SCAN+rVV10": -2.546, "PBEsol": -3.039, "RPBE": -2.173}}, "agreement_between_methods": ["The barrier for hopping spans 0.015 eV among these 3 methods, or 66% of their mean size.", "The adsorption energy spans 0.866 eV among these 3 methods, or 33% of their mean size.", "They agree on the sign of each energy that more than one of them gives."], "rates_per_second": {"about": "At 25, 100, 250 and 400 °C, for crossing one copy of that saddle from the site that its barrier counts from, by transition-state theory with no tunnelling or recrossing. Every method takes r²SCAN+rVV10's prefactors, which treat the adatom alone, on a held slab, as a quantum harmonic oscillator. The prefactors haven't been checked against measurements, and an error of 0.1 eV in a barrier changes a rate 49-fold at 25 °C and 5.6-fold at 400 °C.", "hopping, in the easiest direction": {"prefactor": "2.0e12, 2.0e12, 2.0e12, 2.0e12 (from vibrations of 2.6, 2.6 and 4.9 THz at the site, and 3.4 and 4.8 THz across the saddle)", "note": "The barrier is under 3 kT from 25 °C in r²SCAN+rVV10, PBEsol and RPBE. The motion is then no longer by separate hops, and the rate is only a scale.", "r²SCAN+rVV10": "6.9e11, 8.5e11, 1.1e12, 1.2e12", "PBEsol": "6.6e11, 8.2e11, 1.1e12, 1.2e12", "RPBE": "1.2e12, 1.3e12, 1.5e12, 1.6e12", "fastest_over_slowest": "1.8, 1.6, 1.4, 1.3"}}, "routes_in_r²SCAN+rVV10": {"barrier for hopping, in the easiest direction": "Routes of this height span the whole plane. On the corrected potential one of them has 2 moves, of 1.8 and 1.6 Å, and advances by (3.0, 0.0) Å."}, "sites_and_saddles_in_r²SCAN+rVV10": {"lowest site": {"place": "an hcp hollow (above an atom of the second layer)", "nearest_neighbours_A": "3 Ag at 2.72", "height_over_the_clean_slab's_outermost_atom_A": 2.01, "most_displaced_atom_of_the_slab": "Ag, by 0.11 Å", "adatom's_Bader_charge_e": 0.83, "adatom's_Hirshfeld_moment_muB": 2.43, "cell's_moment_muB": 2.96, "change_in_the_work_function_eV": -0.6, "atoms_around_the_adatom_A": "Ti 0.00 0.00 0.00; Ag -1.57 0.91 -2.02; Ag 0.00 -1.82 -2.02; Ag 1.58 0.91 -2.02; Ag -2.93 -1.69 -1.97; Ag 0.00 3.39 -1.97; Ag 2.94 -1.69 -1.97"}, "saddle of the hop": {"energy_over_the_lowest_site_eV": 0.027, "place": "0.2 Å from a bridge", "nearest_neighbours_A": "2 Ag at 2.67, 1 Ag at 2.99", "height_over_the_clean_slab's_outermost_atom_A": 2.02, "most_displaced_atom_of_the_slab": "Ag, by 0.18 Å", "adatom's_Bader_charge_e": 0.83, "adatom's_Hirshfeld_moment_muB": 2.36, "cell's_moment_muB": 2.85, "change_in_the_work_function_eV": -0.66, "adatom's_rough_share_of_the_motion_along_the_path": 0.93, "atoms_around_the_adatom_A": "Ti 0.00 0.00 0.00; Ag 1.01 -1.33 -2.09; Ag -0.65 1.54 -2.09; Ag -1.97 -1.14 -1.94; Ag 2.28 1.32 -1.91; Ag -0.57 -3.77 -1.99; Ag -3.55 1.39 -1.99"}, "other site 1": {"energy_over_the_lowest_site_eV": 0.011, "place": "an fcc hollow (above no atom of the second layer)", "nearest_neighbours_A": "1 Ag at 2.73, 2 Ag at 2.74", "height_over_the_clean_slab's_outermost_atom_A": 2.04, "most_displaced_atom_of_the_slab": "Ag, by 0.09 Å", "adatom's_Bader_charge_e": 0.82, "adatom's_Hirshfeld_moment_muB": 2.44, "cell's_moment_muB": 2.95, "change_in_the_work_function_eV": -0.62, "atoms_around_the_adatom_A": "Ti 0.00 0.00 0.00; Ag 0.00 1.79 -2.06; Ag 1.55 -0.92 -2.06; Ag -1.56 -0.92 -2.06; Ag 2.93 1.68 -1.99; Ag -2.94 1.68 -2.00; Ag 0.00 -3.41 -2.00"}}, "clean_surface": {"work_function_eV": {"r²SCAN+rVV10": 4.41, "PBEsol": 4.49, "RPBE": 4.13}, "top_layer's_d_band_centre_from_the_Fermi_level_eV": {"r²SCAN+rVV10": {"Ag": -4.35}}}, "free_atom": {"moment_muB": {"r²SCAN+rVV10": 4.0, "PBEsol": 4.0, "RPBE": 3.7}, "note": "Each is that method's lowest state, while the real atom has 2 unpaired electrons (by ASE's table)."}, "run_times": ["r²SCAN+rVV10 relaxation of a bulk metal in the DFT code (1 atoms): 8 s on 8 vCPUs (AMD EPYC).", "r²SCAN+rVV10 relaxation of a clean slab (64 atoms): 330 s on 16 vCPUs (AMD EPYC).", "search for sites and paths on the learned potential PET-MAD-S v1.6.0 (65 atoms): 196 s on 8 vCPUs (AMD EPYC).", "r²SCAN+rVV10 single points that steer the search in the DFT code, 6 runs (65 atoms): 15 to 27 s each on one H100.", "search for sites and paths on the learned potential PET-OMat-S v1.0.0, corrected to the DFT points so far, 3 runs (65 atoms): 71 to 229 s each on 8 vCPUs (AMD EPYC).", "r²SCAN+rVV10 points that settle a minimum, and its search for lower states, in the DFT code, 2 runs (65 atoms): 36 to 58 s each on one H100.", "r²SCAN+rVV10 points that settle a saddle, and its search for lower states, in the DFT code (65 atoms): 86 s on one H100.", "r²SCAN+rVV10 single point of a clean slab, with the search for lower states, in the DFT code (64 atoms): 1,107 s on 16 vCPUs (Intel Xeon).", "r²SCAN+rVV10 states of a free atom in the DFT code (1 atoms): 146 s on 8 vCPUs (AMD EPYC).", "r²SCAN+rVV10 single points for the adatom's vibrations in the DFT code, 2 runs (65 atoms): 47 to 71 s each on one H100.", "PBEsol relaxation of a bulk metal in the DFT code (1 atoms): 8 s on 8 vCPUs (AMD EPYC).", "PBEsol relaxation of a clean slab, 2 runs (64 atoms): 21 to 232 s each on 16 vCPUs (AMD EPYC).", "PBEsol single point of a clean slab, with the search for lower states, in the DFT code (64 atoms): 393 s on 16 vCPUs (Intel Xeon).", "PBEsol states of a free atom in the DFT code (1 atoms): 24 s on 8 vCPUs (AMD EPYC).", "PBEsol points that settle a minimum, and its search for lower states, in the DFT code, 2 runs (65 atoms): 26 to 29 s each on one H100.", "PBEsol points that settle a saddle, and its search for lower states, in the DFT code (65 atoms): 34 s on one H100.", "RPBE relaxation of a bulk metal in the DFT code (1 atoms): 8 s on 8 vCPUs (AMD EPYC).", "RPBE relaxation of a clean slab, 2 runs (64 atoms): 19 to 637 s each on 16 vCPUs (AMD EPYC, Intel Xeon).", "RPBE single point of a clean slab, with the search for lower states, in the DFT code (64 atoms): 309 s on 16 vCPUs (Intel Xeon).", "RPBE states of a free atom in the DFT code (1 atoms): 65 s on 8 vCPUs (AMD EPYC).", "RPBE points that settle a minimum, and its search for lower states, in the DFT code, 2 runs (65 atoms): 33 to 46 s each on one H100.", "RPBE points that settle a saddle, and its search for lower states, in the DFT code (65 atoms): 41 s on one H100."]}